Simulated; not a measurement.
{"formula": "Cr2MnRuN", "space_group": "Amm2", "property": "orbital make-up of the electronic states", "method": {"name": "r²SCAN, with Löwdin's projections of the states", "program": "our DFT code", "known_error": "In our tests on 61 crystals, our DFT code and VASP agreed within 0.05 eV on a centre and 1 point on a share nine times in ten, but another choice of orbitals often changes a share by 10 to 60% of itself, and typically moves a centre by 0.1 eV, or by 0.3 for an early metal's d and 0.7 for a metal's p."}, "notes": ["Our DFT code projects the states on free atoms' orbitals, made orthogonal by Löwdin's method, and our own script averages over energy, so counts and shares are approximate.", "A shell's centre is the mean energy of the middle 80% of its filled states, over all its element's atoms, and its marks are the means around their 10% and 90% points. Its count includes its share of the bonds, so a formally empty shell has one too.", "What a shell has below the lowest energy that is counted, as in the 2s bands of N, O and F, is left out, so its count can be short.", "Energies are from the Fermi level, and states are counted down to −12 eV. A shell may have gaps between its marks, so its centre is a mean and needn't be a level. Weight in a distant band can pull a mark far out, and the centre too.", "Densities of states are of both spins, and are converged to about 5%, except beside narrow peaks and in dips. Those at the Fermi level are averaged over about 0.1 eV, so beside a steep edge they take in its tail.", "The rest of the states lies in shells that aren't named, such as most elements' outer s, or in no orbital, as between the atoms. Most metals' empty p shells aren't projected on, so their neighbours' counts and shares take in part of that weight.", "The remaining notes are on the crystal's structure and ground state.", "r²SCAN can give a metal moments that are too large, or that the real one lacks, and can choose the wrong order.", "r²SCAN puts the magnetic metals Cr, Fe and Co too low in energy beside many of their compounds, so this crystal's energy above the hull may be too high."], "values": {"filled_shells": {"Cr 3d": {"electrons_per_atom": 4.9, "centre_eV": -2.25, "lower_mark_eV": -5.5, "upper_mark_eV": -0.5}, "Mn 3d": {"electrons_per_atom": 5.5, "centre_eV": -2.92, "lower_mark_eV": -5.4, "upper_mark_eV": -0.9}, "Ru 4d": {"electrons_per_atom": 7.4, "centre_eV": -2.21, "lower_mark_eV": -3.9, "upper_mark_eV": -0.5}, "N 2p": {"electrons_per_atom": 4.2, "centre_eV": -6.21, "lower_mark_eV": -7.6, "upper_mark_eV": -2.9}}, "states_at_the_fermi_level_per_eV_per_atom": 0.57, "mean_states_per_eV_per_atom_in_ranges_from_the_fermi_level": {"−1.5 to 0 eV": 0.96, "−0.3 to 0 eV": 0.73, "0 to 0.3 eV": 0.6, "0 to 1.5 eV": 0.71}, "shares_at_the_fermi_level_percent": {"Cr 3d": 41, "Ru 4d": 35, "Mn 3d": 10, "N 2p": 3, "the rest": 11}, "states_at_the_fermi_level_per_eV_per_atom_of_its_element": {"Cr 3d": 0.59, "Mn 3d": 0.28, "Ru 4d": 0.99, "N 2p": 0.089}}, "structure": {"cell": {"a": 3.913, "b": 5.494, "c": 5.483}, "sites": [["Cr", "4d", 0, 0.2408, 0], ["Mn", "2b", 0.5, 0, 0.2867], ["Ru", "2b", 0.5, 0, 0.7822], ["N", "2a", 0, 0, 0.2591]], "relaxed_in": "r²SCAN", "starting_structure": "a calculated one from the Alexandria database"}, "ground_state": {"method": "r²SCAN", "program": "our DFT code", "energy_above_hull_meV_per_atom": 213, "magnetic_order": "antiferromagnetic"}, "notes_on_the_results": {"notes": ["Within 1.5 eV of the Fermi level the density of states, per eV and atom and averaged over about 0.1 eV, is highest (1.27) at −0.70 eV. Within 1.5 eV of the Fermi level it is lowest (0.55) at +0.10 eV.", "The remaining notes are on the crystal's structure and ground state.", "The crystal's relaxation began in space group P4/mmm with 5 atoms in the primitive cell, and didn't keep that symmetry.", "Against the structure on which the magnetic orders were first compared, the lowest one's relaxation shifts atoms by up to 0.11 Å."]}, "run_times": {"this_property": ["Our DFT code, r²SCAN single point with density of states (10 atoms, 441 k-points, 2,448-point k-mesh for the density of states, spin-polarised): 2.0 min on 16 vCPUs (AMD EPYC)."]}}